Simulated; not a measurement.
{"formula": "ScRh2Ge", "space_group": "Cmcm", "property": "orbital make-up of the electronic states", "method": {"name": "r²SCAN, with Löwdin's projections of the states", "program": "our DFT code", "known_error": "In our tests on 61 crystals, our DFT code and VASP agreed within 0.05 eV on a centre and 1 point on a share nine times in ten, but another choice of orbitals often changes a share by 10 to 60% of itself, and typically moves a centre by 0.1 eV, or by 0.3 for an early metal's d and 0.7 for a metal's p."}, "notes": ["Our DFT code projects the states on free atoms' orbitals, made orthogonal by Löwdin's method, and our own script averages over energy, so counts and shares are approximate.", "A shell's centre is the mean energy of the middle 80% of its filled states, over all its element's atoms, and its marks are the means around their 10% and 90% points. Its count includes its share of the bonds, so a formally empty shell has one too.", "Energies are from the Fermi level, and states are counted down to −12 eV, or −17 for Sc 3d, Ge 4s and Ge 4p. A shell may have gaps between its marks, so its centre is a mean and needn't be a level. Weight in a distant band can pull a mark far out, and the centre too.", "Densities of states are of both spins, and are converged to about 5%, except beside narrow peaks and in dips. Those at the Fermi level are averaged over about 0.1 eV, so beside a steep edge they take in its tail.", "The rest of the states lies in shells that aren't named, such as most elements' outer s, or in no orbital, as between the atoms. Most metals' empty p shells aren't projected on, so their neighbours' counts and shares take in part of that weight.", "The d shell of Sc is wide enough to take in part of the neighbours' states, so its weight in the filled states and at the Fermi level can be too high."], "caution": "The crystal's structure or ground state is in some doubt; see the notes after the results.", "values": {"filled_shells": {"Sc 3d": {"electrons_per_atom": 1.8, "centre_eV": -2.38, "lower_mark_eV": -5.0, "upper_mark_eV": -0.5}, "Rh 4d": {"electrons_per_atom": 8.4, "centre_eV": -2.65, "lower_mark_eV": -4.6, "upper_mark_eV": -1.0}, "Ge 4s": {"electrons_per_atom": 1.4, "centre_eV": -9.45, "lower_mark_eV": -10.9, "upper_mark_eV": -3.7}, "Ge 4p": {"electrons_per_atom": 2.8, "centre_eV": -4.07, "lower_mark_eV": -6.0, "upper_mark_eV": -1.0}}, "states_at_the_fermi_level_per_eV_per_atom": 0.45, "mean_states_per_eV_per_atom_in_ranges_from_the_fermi_level": {"−1.5 to 0 eV": 0.75, "−0.3 to 0 eV": 0.42, "0 to 0.3 eV": 0.42, "0 to 1.5 eV": 0.44}, "shares_at_the_fermi_level_percent": {"Rh 4d": 50, "Sc 3d": 20, "Ge 4p": 14, "Ge 4s": 2, "the rest": 14}, "states_at_the_fermi_level_per_eV_per_atom_of_its_element": {"Sc 3d": 0.37, "Rh 4d": 0.45, "Ge 4s": 0.034, "Ge 4p": 0.25}}, "structure": {"cell": {"a": 3.1, "b": 10.925, "c": 7.324}, "sites": [["Sc", "4c", 0, 0.0257, 0.25], ["Rh", "8f", 0, 0.3673, 0.0435], ["Ge", "4c", 0, 0.7519, 0.25]], "relaxed_in": "r²SCAN", "starting_structure": "a calculated one from the Alexandria database"}, "ground_state": {"method": "r²SCAN", "program": "our DFT code", "energy_above_hull_meV_per_atom": 58, "magnetic_order": "none"}, "notes_on_the_results": {"notes": ["Within 1.5 eV of the Fermi level the density of states, per eV and atom and averaged over about 0.1 eV, is highest (1.22) at the lower end of that range. Within 1.5 eV of the Fermi level it is lowest (0.29) at +0.50 eV.", "The remaining notes are on the crystal's structure and ground state.", "Another structure of this formula, one from Alexandria in space group I4/mmm, lies 40 meV per atom below the crystal."]}, "run_times": {"this_property": ["Our DFT code, r²SCAN single point with density of states (8 atoms, 720 k-points, 4,356-point k-mesh for the density of states): 67 s on 16 vCPUs (Intel Xeon)."]}}